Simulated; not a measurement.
{"material": "amorphous Zr₃₉Cu₃₃Ti₂₈", "nominal_atomic_percent": {"Cu": 33.0, "Ti": 28.0, "Zr": 39.0}, "how_its_cells_were_made": "The learned potential PET-MAD-S 1.6 cooled 6 melts of about 100 atoms (starting temperature 1600 to 2000 K) at 13 to 16 K/ps, with its pressure corrected to DFT's, to 45% of their starting temperature, and then to 300 K in a few ps. VASP, in r²SCAN at one k-point, without spin, then relaxed each glass's atoms and volume at 0 K. So fast a quench leaves more disorder than a real glass has, and the composition may really crystallise or unmix.", "cell": "Number 2 of 6. One cell's values scatter about the glass's.", "atoms_in_the_cell": {"Cu": 34, "Ti": 29, "Zr": 40}, "structure": {"method": "A learned potential's quench, relaxed in r²SCAN by VASP.", "cubic_cell_side_angstrom": 12.222, "positions_angstrom": {"Cu": [[6.76, 6.89, 8.86], [6.96, 11.3, 0.14], [9.27, 4.3, 10.09], [7.78, 11.08, 9.99], [11.67, 3.86, 10.29], [2.61, 10.07, 10.17], [8.5, 0.85, 1.21], [6.12, 6.6, 5.92], [2.34, 5.16, 0.06], [10.96, 0.33, 4.32], [6.06, 8.66, 2.73], [10.85, 10.67, 2.85], [4.11, 1.59, 5.94], [10.31, 3.7, 5.88], [1.37, 4.65, 9.15], [1.69, 1.6, 1.39], [11.48, 0.54, 1.77], [4.43, 6.28, 0.86], [3.43, 11.71, 4.77], [1.77, 8.54, 6.5], [2.78, 5.23, 7.28], [2.59, 9.51, 4.44], [2.53, 3.58, 5.26], [10.28, 5.15, 12.04], [5.31, 4.98, 7.7], [4.66, 8.73, 9.89], [5.69, 6.87, 11.07], [7.89, 5.99, 10.96], [5.67, 4.01, 2.33], [7.62, 9.83, 4.62], [3.71, 2.95, 0.7], [0.6, 6.22, 6.38], [2.31, 9.94, 0.34], [0.82, 6.39, 1.61]], "Ti": [[11.32, 8.39, 6.96], [2.72, 7.69, 11.48], [9.82, 6.97, 9.49], [3.51, 2.96, 8.1], [5.24, 0.43, 8.14], [7.91, 7.26, 4.09], [2.81, 0.49, 9.31], [5.15, 11.26, 10.31], [5.3, 6.43, 3.43], [11.23, 0.65, 6.87], [5.62, 4.21, 12.06], [9.69, 9.76, 8.84], [6.11, 1.52, 0.91], [4.8, 2.09, 10.34], [10.38, 0.0, 9.59], [10.24, 6.18, 5.33], [8.62, 11.94, 3.46], [0.26, 1.44, 9.11], [6.7, 4.13, 9.61], [6.98, 2.0, 3.48], [9.92, 7.69, 12.11], [7.74, 8.69, 10.75], [8.21, 0.15, 7.69], [11.18, 5.37, 8.2], [10.12, 8.74, 4.33], [1.82, 0.63, 6.62], [8.9, 1.72, 5.46], [0.2, 6.22, 11.25], [9.67, 10.67, 6.14]], "Zr": [[3.95, 1.66, 3.15], [7.61, 1.41, 10.52], [1.97, 2.77, 10.97], [6.48, 9.87, 7.92], [3.02, 6.62, 5.05], [3.44, 10.41, 7.49], [3.0, 8.12, 2.31], [10.23, 6.2, 2.37], [1.44, 7.36, 8.81], [5.08, 9.15, 5.15], [4.39, 7.47, 7.73], [8.43, 9.35, 1.75], [6.72, 2.54, 7.12], [8.49, 8.02, 6.9], [2.9, 4.72, 2.64], [0.51, 10.77, 8.31], [5.05, 4.12, 5.16], [9.69, 2.53, 8.36], [9.88, 11.02, 12.17], [0.03, 4.64, 3.97], [0.72, 11.98, 11.57], [12.01, 9.03, 10.63], [8.15, 5.1, 7.27], [6.27, 12.21, 5.48], [10.01, 2.57, 2.88], [10.54, 1.89, 11.69], [5.21, 9.12, 0.31], [0.4, 7.72, 4.01], [3.71, 0.04, 0.25], [5.62, 11.37, 2.66], [1.67, 11.41, 2.57], [7.26, 6.51, 1.19], [8.04, 4.56, 4.05], [12.11, 9.01, 1.28], [8.24, 3.64, 0.61], [0.51, 3.37, 6.92], [0.36, 10.63, 5.22], [3.85, 5.29, 10.05], [0.9, 1.9, 4.03], [0.07, 3.7, 1.13]]}}, "density": {"method": "The volume that VASP's r²SCAN gave after the learned potential's quench.", "known_error": "Against 31 measured amorphous metals it was 3% high on average, and its root-mean-square error in a change was 9%.", "g_per_cm3": 6.55}, "resistivity": {"method": "Calculated by the Kubo–Greenwood formula, in r²SCAN without spin, by our plane-wave PAW DFT code, at 500 eV on a shifted 3×3×3 mesh. The formula's delta function is broadened to a half-width of 0.1 eV at 1/e of its height. The conductivity is averaged over the axes. The structure is VASP's relaxed one, with no thermal motion, so the temperature enters only by the Fermi function. Spin–orbit coupling, localisation beyond the cell, and a real sample's impurities, voids and surfaces are left out.", "known_error": "It narrowly missed our bar on 93 measured amorphous metals with under 40% of Mn, Fe and Co. It was about 10% low on average, and the root-mean-square error of the logarithm was 26% (32% among films), against 53% for one constant. By a split made afterwards, the 71 that are based on transition metals give 21% against 28%, with 83% of clearly different pairs in the right order, where our bar is 85%. All ten that measure over 300 µΩ cm came out at 0.4 to 0.7 of that. Only one of the 93 held nitrogen, and none was a boride or phosphide of an early transition metal.", "cautions": ["Some of these results are doubtful; see the notes after them."], "at_300_k_microohm_cm": 173.0, "at_other_broadenings_microohm_cm": {"0.05 eV": 185.0, "0.2 eV": 167.0, "0.4 eV": 159.0}, "notes_on_the_results": {"cautions": ["In this cell, the program found no broadening at which the conductivity is level at 300 K.", "Among the checked alloys that were calculated at 100 to 200 µΩ cm, one constant did as well as this method (22%), so a small difference from another such alloy may not be real."]}}, "density_of_states": {"method": "Our sums over the same levels, in r²SCAN without spin, by our plane-wave PAW DFT code, each broadened by exp(−x²/s²) with s = 0.15 eV, and counting both spins.", "known_error": "It wasn't checked against measurements. A measured Sommerfeld coefficient is larger than the bare one, by the electrons' coupling to vibrations and spins.", "at_the_fermi_level_per_ev_and_atom": 0.98}, "run_times": ["r²SCAN ground state and Kubo–Greenwood sums in our DFT code (103 atoms): 411 s on 16 vCPUs (AMD EPYC)."]}